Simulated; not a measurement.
{"formula": "In4Te3", "space_group": "Pnnm", "property": "relaxed structure and ground state", "method": {"name": "SCAN", "program": "VASP 6.6.1", "in_general": "The crystal is relaxed with density functional theory in VASP, a plane-wave PAW code, using SCAN, a meta-GGA functional, with spin. DFT starts from a learned potential's guess (PET-MAD or PET-OMat) where that lies near the starting structure, and from the starting structure too where the guess goes far. A few collinear magnetic orders are tried wherever a moment survives, and the relaxation keeps the starting symmetry unless such an order lowers it. All this is at 0 K, for perfectly ordered crystals, without zero-point energy, spin–orbit coupling, a Hubbard U or long-range dispersion forces. VASP gives the energies, forces and stresses, and our own optimiser moves the atoms and the cell, with the stress corrected for the finite cutoff.", "caveats": ["Spin–orbit coupling, which is left out, may narrow or close this gap. In our tests on 257 tellurides, pooled over methods from PBE and r²SCAN to hybrids and G₀W₀, it took 0.2 eV off the gap in the median, and up to 0.6."]}, "values": {"volume_Å3_per_atom": 32.85, "density_g_per_cm3": 6.08, "formation_energy_eV_per_atom": -0.343, "band_gap_eV": 0.29, "least_direct_gap_eV": 0.29, "magnetic_order": "none"}, "structure": {"cell": {"a": 12.915, "b": 16.03, "c": 4.443}, "sites": [["In", "4g", 0.0293, 0.1885, 0], ["In", "4g", 0.1129, 0.4288, 0], ["In", "4g", 0.146, 0.0426, 0], ["In", "4g", 0.1521, 0.7148, 0], ["Te", "4g", 0.355, 0.4307, 0], ["Te", "4g", 0.36, 0.0985, 0], ["Te", "4g", 0.3585, 0.777, 0]], "relaxed_in": "SCAN", "starting_structure": "a measured one from the Crystallography Open Database", "before_relaxation": {"space_group": "Pnnm", "cell": {"a": 12.756, "b": 15.63, "c": 4.441}, "sites": [["In", "4g", 0.0248, 0.1831, 0], ["In", "4g", 0.1019, 0.4276, 0], ["In", "4g", 0.1459, 0.036, 0], ["In", "4g", 0.1551, 0.7154, 0], ["Te", "4g", 0.3519, 0.4223, 0], ["Te", "4g", 0.3605, 0.0965, 0], ["Te", "4g", 0.3626, 0.7739, 0]]}}, "measured": ["Measured at an unlisted temperature: a = 12.756 Å, b = 15.630 Å and c = 4.441 Å (Hogg and Sutherland, Acta Crystallographica B 29, 2483, 1973; COD 2106339). The relaxed volume is 3.9% larger. In the measured cell, the relaxed fractional coordinates put every atom within 0.15 Å of its measured place."], "notes_on_the_results": {"notes": ["Relaxed In₄Te₃: space group Pnnm, 28 atoms in the primitive cell, 32.85 Å³ per atom, 6.08 g/cm³", "Neighbours: In1 has 2 In at 2.78 and 2.81 Å and 4 Te (2 at 3.01 and 2 at 3.70 Å) [InTe₄, flat, with angles of 74, 95 and 169°]. In2 has 5 Te (1 at 3.13, 2 at 3.32 and 2 at 3.53 Å) and 1 In at 3.70 Å [2 more Te at 3.97 Å]. In3 and In4 have 1 In at 2.78 to 2.81 Å and 3 Te at 2.85 to 2.91 Å [InTe₃, with angles of 100, 101, 102 and 106°]. Te1 has 5 In (2 at 2.85, 1 at 3.13 and 2 at 3.70 Å). Te2 has 5 In (2 at 2.90, 1 at 2.91 and 2 at 3.53 Å). Te3 has 5 In (1 at 2.85, 2 at 3.01 and 2 at 3.32 Å).", "DFT ends in this structure both from the starting structure and from a learned potential's guess.", "Formation energy: −0.343 eV per atom, from tetragonal In (space group I4/mmm) and trigonal Te (space group P3_121).", "Magnetism: no moments survive from a start with parallel spins.", "Band gap (SCAN): 0.29 eV, direct, at Γ. Spin–orbit coupling, which is left out, may narrow or close this gap. In our tests on 257 tellurides, pooled over methods from PBE and r²SCAN to hybrids and G₀W₀, it took 0.2 eV off the gap in the median, and up to 0.6."]}, "run_times": {"this_calculation": ["The learned potential PET-MAD, first guess at the structure, which DFT may not use (28 atoms): 17 s on 4 vCPUs (AMD EPYC).", "VASP, SCAN single point, 2 runs (28 atoms, 6 k-points, spin-polarised, light settings): 29 to 33 min each on 4 vCPUs (Intel Xeon).", "The learned potential PET-OMat, finite-difference Hessian to precondition DFT's relaxation, 3 runs (28 atoms): 10 to 15 s each on 4 vCPUs, summing to 38 s.", "VASP, SCAN relaxation, 3 runs (28 atoms): from 36 min (6 k-points, 7 steps) to 86 min (12 k-points, 10 steps) on 16 vCPUs (Intel Xeon), summing to 2.8 h.", "VASP, SCAN single point with band energies (28 atoms, 24 k-points, bands at 70 k-points): 88 min on 16 vCPUs (AMD EPYC).", "Together these used 72 vCPU-hours."]}}